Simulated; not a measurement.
{"formula": "CdIn4P4S", "space_group": "R3m", "property": "surface energy and band edges", "of": {"face": "(0 1 -1 20)", "terminations": ["CdIn4P4S, with CdIn4P4S at 2.08 Å beneath it as cut", "CdIn4P4S, with CdIn4P4S at 2.08 Å beneath it as cut"]}, "method": {"name": "r²SCAN+rVV10 on a slab, with HSE06 for the band edges that are marked so", "program": "dft", "known_error": "In our tests on ten faces, ionisation energies were on average 0.4 eV off in HSE06 and 0.8 in r²SCAN, and up to 1.1 and 1.7 too low (MgO), and seven faces' affinities 0.3 and 0.4 eV off on average, and up to 0.9 and 1.2; the surface energy is untested."}, "notes": ["The cut breaks 5.7 In–P (2.53 to 2.57 Å), 0.8 Cd–P (2.50 Å), 0.8 Cd–S (2.59 Å) and 0.8 In–S (2.50 Å) bonds per nm², for the two new faces together.", "The slab's two sides end in the same planes, but their atoms may lie differently, so its energy and stress are their means, and any pair of numbers has one for each.", "The slab is bare and stoichiometric. A learned potential (PET-OMat) chose its cut and starting positions, from which r²SCAN+rVV10 relaxed it, with its middle held. A reconstruction may have been missed."], "caution": "The crystal's structure or ground state is in some doubt; see the notes after the results.", "structure": {"cell": {"a": 4.156, "c": 50.997}, "sites": [["Cd", "3a", 0, 0, 0], ["In", "3a", 0, 0, 0.1988], ["In", "3a", 0, 0, 0.3988], ["In", "3a", 0, 0, 0.5985], ["In", "3a", 0, 0, 0.7988], ["P", "3a", 0, 0, 0.0491], ["P", "3a", 0, 0, 0.2492], ["P", "3a", 0, 0, 0.4491], ["P", "3a", 0, 0, 0.8491], ["S", "3a", 0, 0, 0.6475]], "relaxed_in": "r²SCAN+rVV10", "starting_structure": "a calculated one, made by putting other elements into a structure from the Materials Project or the Crystallography Open Database and relaxing it with the learned potential PET-OMat", "slab": {"atoms": 80, "thickness_A": 16.6, "surface_cell": {"a": 4.16, "b": 29.41, "gamma": 90.0}}}, "values": {"mean_surface_energy_J_per_m2": 0.8, "ionisation_energy_eV": [5.33, 5.44], "electron_affinity_eV": [4.4, 4.51], "ionisation_energy_hse06_eV": [5.51, 5.63], "electron_affinity_hse06_eV": [4.21, 4.33], "mean_tensile_surface_stress_averaged_over_directions_N_per_m": 0.4, "outer_atoms_move_out_from_slab_middle_A": [{"S": 0.17, "In": -0.45, "P": 0.23, "Cd": -0.34}, {"S": 0.08, "In": -0.39, "P": 0.26, "Cd": -0.6}]}, "ground_state": {"method": "r²SCAN+rVV10", "program": "dft", "energy_above_hull_meV_per_atom": 8, "magnetic_order": "none"}, "notes_on_the_results": {"notes": ["The remaining notes are on the crystal's structure and ground state.", "At its size, the gap in r²SCAN+rVV10 is typically 20 to 40% too narrow, by our tests, and can be under half the real one."]}, "run_times": {"this_property": ["The learned potential PET-OMat, first guess at the structure, which DFT may not use (10 atoms): 10 s on 4 vCPUs (AMD EPYC).", "The learned potential PET-OMat, screening and relaxations of candidate slabs, 4 runs (at most 128 atoms): from 50 s (1 face) to 4.3 min (14 faces) on 16 vCPUs (AMD EPYC), summing to 8.6 min.", "r²SCAN+rVV10 relaxation in a fixed cell, 4 runs (cell with vacuum): from 46 s (50 atoms, 6 k-points, 5 steps) to 2.4 min (80 atoms, 8 k-points, 6 steps) on 16 vCPUs (AMD EPYC), summing to 6.1 min.", "r²SCAN+rVV10 single point, 22 runs: from 8 s (10 atoms, 119 k-points) to 9.0 min (100 atoms, 28 k-points, cell with vacuum) on 16 vCPUs (AMD EPYC), summing to 54 min.", "r²SCAN+rVV10 single point (10 atoms, 136 k-points): 27 s on 4 vCPUs (AMD EPYC).", "r²SCAN+rVV10 single point with band energies, 2 runs (80 atoms, cell with vacuum): 3.0 min (7 k-points, bands at 15 k-points) and 3.1 min (8 k-points, bands at 17 k-points) on 16 vCPUs (AMD EPYC).", "r²SCAN+rVV10 single point with band energies (10 atoms, 100 k-points, bands at 1 k-point): 13 s on 4 vCPUs (AMD EPYC).", "HSE06 single point (10 atoms, 100 k-points): 22 s on 16 vCPUs (AMD EPYC).", "HSE06 single point, 2 runs (50 atoms, cell with vacuum): 17 min (3 k-points) and 30 min (4 k-points) on 16 vCPUs (AMD EPYC).", "Together these used 33 vCPU-hours.", "These runs were for 7 cuts of its faces together."]}}